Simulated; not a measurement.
{"formula": "Sc5Si2As", "space_group": "I4/mcm", "property": "plasma frequency and Fermi velocity", "method": {"name": "r²SCAN", "program": "The DFT code and BoltzTraP2 26.3.1", "known_error": "In our tests on 28 metals, its plasma frequencies missed the measured ones by 13% in the median and were mostly too high, most of all in the magnets Fe and FeSn, at 1.7 and 2.6 times the measured."}, "notes": ["BoltzTraP2 interpolated the bands from 180 irreducible k-points. The sums over the Fermi surface are at 300 K, without spin–orbit coupling. The plasma frequency is Drude's, unscreened. All electrons are taken to have one mean free path λ, which isn't calculated. Correlations that make electrons heavier are left out.", "These are the figures of the magnetic order that is given, and can change much with that order.", "The remaining notes are on the crystal's structure and ground state.", "r²SCAN can give a metal moments that are too large, or that the real one lacks, and can choose the wrong order."], "structure": {"cell": {"a": 7.024, "c": 12.686}, "sites": [["Sc", "4c", 0, 0, 0], ["Sc", "16l", 0.1668, 0.6668, 0.1456], ["Si", "8h", 0.3709, 0.8709, 0], ["As", "4a", 0, 0, 0.25]], "relaxed_in": "r²SCAN", "starting_structure": "a calculated one from the Alexandria database"}, "values": {"plasma_frequency_eV": 2.21, "rms_fermi_velocity_1e5_m_per_s": 2.23, "resistivity_times_mean_free_path_1e-16_ohm_m2": 24.5, "lowest_plasma_frequency_eV": 1.73, "highest_plasma_frequency_eV": 2.41, "resistivity_times_mean_free_path_along_best_axis_1e-16_ohm_m2": 21.0, "resistivity_times_mean_free_path_along_worst_axis_1e-16_ohm_m2": 36.9, "spin_polarisation_of_current_percent": 4}, "ground_state": {"method": "r²SCAN", "program": "dft", "energy_above_hull_meV_per_atom": 67, "magnetic_order": "ferromagnetic"}, "notes_on_the_results": {"notes": ["The plasma frequency is 2.41 eV in the ab plane and 1.73 along c, with a root mean square of 2.21.", "The resistivity times λ is 21.0 × 10⁻¹⁶ Ω m² in the ab plane and 36.9 along c, with a harmonic mean of 24.5.", "The mean plasma frequency is 1.59 eV for the majority spin and 1.53 eV for the minority spin, which add in squares. In these sums the two spins have 0.55 and 0.19 states per eV and atom, with root-mean-square velocities of 1.86 and 3.05 × 10⁵ m/s. With one relaxation time, the current's spin polarisation is 4%, in favour of the majority spin."]}, "run_times": {"this_property": ["r²SCAN single point with band energies, 5 runs (16 atoms, 288 k-points, spin-polarised): from 18 s (bands at 30 k-points) to 56 s (bands at 320 k-points) on 16 vCPUs (AMD EPYC), summing to 2.8 min.", "BoltzTraP2, band interpolation and Boltzmann transport, 3 runs (16 atoms): from 6 s (19 bands, 30 irreducible k-points) to 7 s (20 bands, 180 irreducible k-points) on 4 vCPUs (Intel Xeon), summing to 19 s.", "Together these used 47 vCPU-minutes."]}}